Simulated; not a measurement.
{"material": "I-43d Cu₁₅Si₄(100) on Pm-3m HfRu(100)", "family": "joints between two conductors", "design": {"substrate": "HfRu", "film": "Cu15Si4", "fit": 1}, "method": "One abrupt interface between two stoichiometric slabs in vacuum, at 0 K, with the film strained to the substrate. Indices are on the axes of each space group's standard setting. Each crystal was relaxed beforehand in r²SCAN+rVV10 in VASP. The learned potential PET-MAD ranked its faces and endings, and with D3 chose the arrangement, and but for magnetic metals and some other magnets set the film's thinning and inner displacements and each slab's far face, which DFT holds as they are. r²SCAN+rVV10 in our DFT code (PAW, 480 eV, dipole correction) relaxed up to 6 Å on each side of the interface, and the same atoms of each slab alone, for up to three pairs of endings. The values are those of the pair with the highest work of separation less the cost of its two cuts, which is the potential's less what the bare slabs gain in DFT.", "check_against_measurements": {"summary": "The works were compared with published values for 30 pairs. The 6 pairs of solid elements, whose values rest on estimated surface energies, were 0.27 J/m² off (root mean square), but the 24 of a metal on a carbide, nitride or boride, mostly measured as liquid drops and then raised by 28% (the median by which the solid metals' calculated surface energies exceed their liquids' measured surface tensions), were 1.3 J/m² too high on average, and their differences hardly beat predicting none (1.15 against 1.26 J/m²). The work functions of 41 faces, nearly all of elements, were 0.31 eV off, and 0.11 eV too low on average. Works between other compounds, and the distance, are unchecked. About a fifth of the library was added after this comparison: most of its magnets, ordered alloys and semimetals, every crystal of over 24 atoms, and those with Pr, Nd or a noble gas.", "properties": {"work of separation": {"bar": "missed, with an error in a change of 1.18 J/m², against a bar of 0.45 and 1.44 for predicting no change", "least_change_taken_as_resolved": "1.45 J/m²"}, "contact potential": {"bar": "missed, with an error in a change of 0.41 eV, against a bar of 0.30 and 0.82 for predicting no change", "least_change_taken_as_resolved": "0.45 eV"}}}, "warnings": ["Only those faces of Cu₁₅Si₄ that have small cells were tried, so it may have one of lower energy.", "Nothing tests how far the two crystals would react in time, or whether this interface could be grown. Other faces, endings or oxygen contents can give very different values."], "caution": "Some of these results are doubtful; see the notes after them.", "substrate": {"formula": "HfRu", "space_group": "Pm-3m", "lattice_lengths_A": [3.219, 3.219, 3.219], "face": "(100)", "cells_in_the_ending": 1, "outer_planes_before_relaxing": "Ru, Hf at 1.6 Å", "on_the_relaxed_bare_face": "each element's outermost atom lies at a depth of 0.0 Å for Ru and 1.3 Å for Hf", "bare_work_function_eV": 4.01}, "film": {"formula": "Cu15Si4", "space_group": "I-43d", "lattice_lengths_A": [9.591, 9.591, 9.591], "face": "(100)", "cells_in_the_ending": 1, "outer_planes_before_relaxing": "Cu₂Si₂, Cu₄ at 0.6 Å, Cu₃ at 0.9 Å, Cu₂ at 1.2 Å", "on_the_relaxed_bare_face": "each element's outermost atom lies at a depth of 0.0 Å for Si and 0.1 Å for Cu", "note": "The lattice lengths are the unstrained crystal's, and the bare levels the strained film's.", "bare_work_function_eV": 4.72}, "fit": "1 cell of Cu₁₅Si₄(100) on 9 of HfRu(100), with [001] along [010], in 93.3 Å² and 167 atoms; the film is strained by +0.7% and +0.7% in the plane and −0.7% along its normal", "values": {"work_of_separation_J_per_m2": 3.92, "shortest_distance_across_A": 2.35, "contact_potential_eV": 0.71}, "standard_errors": {"work_of_separation_J_per_m2": 0.05, "contact_potential_eV": 0.01, "shortest_distance_across_A": 0.03}, "definitions": {"work_of_separation_J_per_m2": "The energy to part the interface into two relaxed slabs, with the film still strained.", "shortest_distance_across_A": "The shortest distance between an atom of the substrate and one of the film.", "contact_potential_eV": "The film's work function less the substrate's, on the bare faces that join.", "standard_errors": "Rough allowances for tied endings, a field in a slab, charge in r²SCAN's bands or a semimetal's gap on the k-mesh. They aren't statistical, and leave out the method's own error."}, "search": ["the learned potential PET-MAD, with D3's dispersion, relaxed 48 placings of 6 pairs of endings, and has a work of separation of 4.35 J/m² for this one", "HfRu ends, before relaxing and in one cell of its face, in Ru, Hf at 1.6 Å", "Cu₁₅Si₄ ends, before relaxing and in one cell of its face, in Cu₂Si₂, Cu₄ at 0.6 Å, Cu₃ at 0.9 Å, Cu₂ at 1.2 Å"], "other_endings": ["in the same DFT with Cu₁₅Si₄ ending in Cu, Cu₂Si₂ at 0.4 Å, Cu₄ at 1.0 Å, Cu₃ at 1.3 Å (the cut goes through a plane of Cu₂, and leaves it partly filled, with Cu), which ranks 0.09 J/m² behind: contact potential +0.69 eV and work of separation 3.82 J/m², with a bare work function of 4.70 eV for Cu₁₅Si₄ and Si–Ru nearest across (its joined cell's furthest atom, of Si, moved 2.09 Å; less sure, for a rearranged joined cell and the start of a reaction or of mixing)", "in the same DFT with HfRu ending in Hf, Ru at 1.6 Å, which ranks 0.23 J/m² behind: contact potential +0.32 eV and work of separation 3.70 J/m², with a bare work function of 4.41 eV for HfRu and Cu–Hf nearest across (its joined cell's furthest atom, of Cu, moved 2.18 Å; less sure, for a rearranged joined cell)", "another pair of endings ties with the first, in this ranking or in the potential's alone, so its values could have come first"], "bonding": "shortest distance across 2.35 Å (Si–Ru, the film's atom first); contacts within 1.17 times their covalent radii and 0.7 Å of both atoms' shortest: Si–Ru 10.7 per nm² at 2.35–2.77 Å, Cu–Ru 31.1 per nm² at 2.50–3.04 Å, Cu–Hf 4.3 per nm² at 2.62–3.12 Å, Si–Hf 2.1 per nm² at 2.74–2.76 Å", "structure": {"cell_A": [[9.658, 0.0, 0.0], [0.0, 9.658, 0.0], [0.0, 0.0, 38.4]], "symbols": "Hf Ru Hf Ru Hf Ru Hf Ru Hf Ru Hf Ru Hf Ru Hf Ru Hf Ru Hf Ru Hf Ru Hf Ru Hf Ru Hf Ru Hf Ru Hf Ru Hf Ru Hf Ru Hf Ru Hf Ru Hf Ru Hf Ru Hf Ru Hf Ru Hf Ru Hf Ru Hf Ru Hf Ru Hf Ru Hf Ru Hf Ru Hf Ru Hf Ru Hf Ru Hf Ru Hf Ru Cu Cu Cu Cu Si Si Cu Cu Cu Cu Cu Cu Cu Cu Cu Si Si Cu Cu Cu Cu Cu Cu Si Si Cu Cu Cu Cu Cu Cu Cu Cu Cu Si Si Cu Cu Cu Cu Cu Cu Si Si Cu Cu Cu Cu Cu Cu Cu Cu Cu Si Si Cu Cu Cu Cu Cu Cu Si Si Cu Cu Cu Cu Cu Cu Cu Cu Cu Si Si Cu Cu Cu Cu Cu Cu Si Si Cu Cu Cu Cu Cu Cu Cu Cu Cu Si Si Cu Cu", "substrate_atoms": 72, "positions_from_the_learned_potential_A": [[0.0, 0.0, 7.43], [1.61, 1.61, 8.97], [0.0, 9.66, 10.66], [1.61, 1.61, 12.26], [0.01, 9.66, 13.91], [1.62, 1.61, 15.47], [0.02, 9.65, 17.18], [1.55, 1.63, 18.6], [0.0, 3.22, 7.43], [1.61, 4.83, 8.97], [0.0, 3.22, 10.66], [1.61, 4.83, 12.26], [0.0, 3.22, 13.87], [1.62, 4.84, 15.52], [0.03, 3.22, 17.03], [1.49, 4.75, 18.98], [0.0, 6.44, 7.43], [1.61, 8.05, 8.97], [0.0, 6.44, 10.66], [1.61, 8.05, 12.26], [0.01, 6.44, 13.93], [1.61, 8.03, 15.51], [0.0, 6.43, 17.23], [1.54, 8.01, 18.72], [3.22, 0.0, 7.43], [4.83, 1.61, 8.97], [3.22, 9.66, 10.66], [4.83, 1.61, 12.26], [3.21, 9.66, 13.92], [4.81, 1.62, 15.44], [3.19, 0.01, 17.23], [4.94, 1.59, 18.5], [3.22, 3.22, 7.43], [4.83, 4.83, 8.97], [3.22, 3.22, 10.66], [4.83, 4.83, 12.26], [3.22, 3.22, 13.93], [4.82, 4.84, 15.5], [3.22, 3.25, 17.3], [4.91, 4.75, 18.73], [3.22, 6.44, 7.43], [4.83, 8.05, 8.97], [3.22, 6.44, 10.66], [4.83, 8.05, 12.26], [3.22, 6.44, 13.94], [4.81, 8.04, 15.46], [3.21, 6.42, 17.29], [4.9, 8.2, 18.57], [6.44, 0.0, 7.43], [8.05, 1.61, 8.97], [6.44, 9.66, 10.66], [8.05, 1.61, 12.26], [6.43, 0.0, 13.84], [8.06, 1.62, 15.41], [6.43, 0.0, 16.96], [8.0, 1.59, 18.5], [6.44, 3.22, 7.43], [8.05, 4.83, 8.97], [6.44, 3.22, 10.66], [8.05, 4.83, 12.26], [6.44, 3.23, 13.89], [8.05, 4.84, 15.46], [6.43, 3.24, 17.11], [8.09, 4.71, 18.6], [6.44, 6.44, 7.43], [8.05, 8.05, 8.97], [6.44, 6.44, 10.66], [8.05, 8.05, 12.26], [6.43, 6.44, 13.9], [8.06, 8.04, 15.47], [6.43, 6.45, 17.14], [8.0, 8.24, 18.69], [9.64, 7.9, 30.96], [7.31, 3.59, 30.97], [7.5, 6.66, 30.81], [9.45, 4.83, 30.81], [5.57, 5.19, 30.77], [1.72, 6.3, 30.77], [4.03, 6.96, 30.42], [3.26, 4.53, 30.42], [1.61, 2.39, 30.07], [5.68, 9.1, 30.07], [3.65, 0.92, 30.08], [2.11, 8.59, 30.01], [5.18, 2.9, 30.01], [7.17, 1.33, 29.79], [0.12, 0.5, 29.79], [8.97, 2.9, 29.41], [7.98, 8.59, 29.42], [9.56, 6.48, 29.06], [7.39, 5.01, 29.06], [1.32, 4.51, 28.87], [5.97, 6.98, 28.87], [2.53, 6.62, 28.46], [4.76, 4.88, 28.46], [3.26, 2.89, 28.5], [4.03, 8.6, 28.5], [5.05, 1.29, 28.12], [2.24, 0.55, 28.12], [6.95, 2.95, 27.82], [0.34, 8.54, 27.82], [8.47, 0.91, 27.75], [0.84, 2.48, 27.56], [6.45, 9.01, 27.56], [8.04, 7.13, 27.35], [8.91, 4.36, 27.34], [6.49, 5.34, 26.88], [0.8, 6.15, 26.88], [2.84, 4.63, 26.87], [4.45, 6.87, 26.87], [4.87, 3.29, 26.53], [2.42, 8.2, 26.52], [2.82, 1.98, 26.19], [4.47, 9.5, 26.19], [0.8, 0.49, 26.1], [6.49, 1.34, 26.1], [8.84, 2.25, 25.7], [8.1, 9.25, 25.7], [6.44, 7.32, 25.47], [0.85, 4.17, 25.47], [8.47, 5.74, 25.35], [6.9, 3.71, 25.23], [0.39, 7.79, 25.23], [2.35, 6.06, 24.93], [4.94, 5.38, 24.88], [4.02, 7.75, 24.63], [3.28, 3.71, 24.61], [4.79, 1.77, 24.52], [2.55, 0.17, 24.6], [6.12, 9.39, 24.14], [1.24, 2.15, 24.14], [7.38, 1.84, 23.63], [9.53, 0.08, 23.73], [8.08, 7.78, 23.78], [8.96, 3.74, 23.76], [0.1, 6.14, 23.27], [7.2, 5.21, 23.28], [1.9, 7.9, 23.32], [5.31, 3.69, 23.01], [3.51, 6.2, 22.72], [5.75, 7.17, 23.13], [1.72, 4.29, 22.96], [3.33, 2.23, 22.65], [3.97, 9.28, 22.8], [1.66, 0.51, 22.17], [5.53, 1.21, 22.21], [7.57, 9.37, 21.95], [9.39, 2.03, 22.17], [0.14, 8.17, 21.67], [7.12, 4.31, 20.88], [7.74, 6.89, 21.66], [9.42, 4.52, 21.47], [5.3, 5.52, 21.41], [1.58, 6.13, 21.18], [3.58, 6.53, 19.98], [3.28, 4.37, 20.99], [1.73, 2.6, 20.92], [5.25, 8.23, 21.07], [3.56, 0.83, 20.49], [2.55, 8.37, 20.99], [5.09, 2.89, 20.64], [7.36, 1.93, 20.96], [9.58, 0.37, 20.22], [9.42, 3.0, 19.74], [6.43, 0.1, 19.72], [9.34, 6.49, 19.93], [6.51, 6.5, 19.75]], "relaxed_positions_A": [[0.0, 0.0, 7.43], [1.61, 1.61, 8.97], [0.0, 9.66, 10.66], [1.61, 1.61, 12.26], [0.01, 9.65, 13.89], [1.63, 1.6, 15.45], [0.03, 9.63, 17.13], [1.57, 1.62, 18.58], [0.0, 3.22, 7.43], [1.61, 4.83, 8.97], [0.0, 3.22, 10.66], [1.61, 4.83, 12.26], [0.01, 3.22, 13.86], [1.62, 4.83, 15.5], [0.03, 3.21, 17.01], [1.48, 4.76, 18.9], [0.0, 6.44, 7.43], [1.61, 8.05, 8.97], [0.0, 6.44, 10.66], [1.61, 8.05, 12.26], [0.0, 6.44, 13.91], [1.61, 8.03, 15.49], [-0.01, 6.42, 17.19], [1.55, 7.97, 18.67], [3.22, 0.0, 7.43], [4.83, 1.61, 8.97], [3.22, 9.66, 10.66], [4.83, 1.61, 12.26], [3.22, 9.65, 13.91], [4.82, 1.62, 15.43], [3.21, -0.01, 17.19], [4.94, 1.6, 18.51], [3.22, 3.22, 7.43], [4.83, 4.83, 8.97], [3.22, 3.22, 10.66], [4.83, 4.83, 12.26], [3.22, 3.22, 13.92], [4.82, 4.83, 15.48], [3.21, 3.23, 17.24], [4.86, 4.76, 18.67], [3.22, 6.44, 7.43], [4.83, 8.05, 8.97], [3.22, 6.44, 10.66], [4.83, 8.05, 12.26], [3.22, 6.44, 13.92], [4.81, 8.04, 15.44], [3.21, 6.42, 17.22], [4.91, 8.18, 18.54], [6.44, 0.0, 7.43], [8.05, 1.61, 8.97], [6.44, 9.66, 10.66], [8.05, 1.61, 12.26], [6.44, -0.0, 13.83], [8.06, 1.61, 15.4], [6.43, -0.0, 16.94], [8.02, 1.56, 18.47], [6.44, 3.22, 7.43], [8.05, 4.83, 8.97], [6.44, 3.22, 10.66], [8.05, 4.83, 12.26], [6.43, 3.22, 13.88], [8.05, 4.83, 15.44], [6.43, 3.23, 17.09], [8.08, 4.68, 18.58], [6.44, 6.44, 7.43], [8.05, 8.05, 8.97], [6.44, 6.44, 10.66], [8.05, 8.05, 12.26], [6.43, 6.43, 13.89], [8.06, 8.03, 15.44], [6.43, 6.44, 17.1], [8.02, 8.22, 18.64], [9.64, 7.92, 30.98], [7.3, 3.6, 30.98], [7.5, 6.67, 30.82], [9.44, 4.84, 30.82], [5.57, 5.21, 30.78], [1.71, 6.31, 30.78], [4.03, 6.98, 30.43], [3.25, 4.54, 30.43], [1.61, 2.41, 30.09], [5.67, 9.11, 30.08], [3.64, 0.93, 30.09], [2.11, 8.6, 30.02], [5.18, 2.92, 30.02], [7.16, 1.34, 29.81], [0.12, 0.52, 29.81], [8.96, 2.91, 29.43], [7.98, 8.61, 29.43], [9.55, 6.49, 29.07], [7.39, 5.02, 29.07], [1.31, 4.52, 28.88], [5.97, 6.99, 28.89], [2.52, 6.63, 28.47], [4.75, 4.89, 28.47], [3.25, 2.91, 28.51], [4.02, 8.61, 28.51], [5.04, 1.3, 28.13], [2.23, 0.56, 28.13], [6.95, 2.96, 27.84], [0.33, 8.56, 27.84], [8.47, 0.93, 27.76], [0.84, 2.49, 27.57], [6.44, 9.03, 27.58], [8.04, 7.14, 27.36], [8.9, 4.38, 27.36], [6.48, 5.35, 26.9], [0.8, 6.16, 26.89], [2.83, 4.64, 26.88], [4.45, 6.88, 26.88], [4.87, 3.3, 26.54], [2.41, 8.22, 26.54], [2.82, 1.99, 26.2], [4.47, 9.52, 26.2], [0.79, 0.5, 26.12], [6.49, 1.36, 26.12], [8.84, 2.26, 25.72], [8.1, 9.26, 25.72], [6.43, 7.33, 25.48], [0.85, 4.19, 25.48], [8.47, 5.76, 25.36], [6.9, 3.72, 25.24], [0.38, 7.8, 25.24], [2.32, 6.08, 24.96], [4.95, 5.41, 24.91], [4.02, 7.75, 24.63], [3.27, 3.75, 24.62], [4.79, 1.79, 24.54], [2.52, 0.14, 24.6], [6.11, 9.41, 24.14], [1.23, 2.15, 24.16], [7.36, 1.87, 23.63], [9.52, 0.09, 23.73], [8.06, 7.81, 23.77], [8.94, 3.78, 23.73], [0.07, 6.14, 23.25], [7.17, 5.29, 23.35], [1.97, 7.83, 23.26], [5.29, 3.75, 23.04], [3.56, 6.0, 22.81], [5.72, 7.2, 23.1], [1.7, 4.28, 22.97], [3.32, 2.27, 22.67], [3.98, 9.32, 22.8], [1.66, 0.51, 22.19], [5.52, 1.28, 22.19], [7.55, 9.44, 21.92], [9.35, 2.03, 22.15], [0.14, 8.2, 21.7], [7.22, 4.4, 20.98], [7.72, 6.94, 21.65], [9.55, 4.52, 21.39], [5.25, 5.49, 21.32], [1.59, 6.22, 21.19], [3.56, 6.56, 19.96], [3.17, 4.39, 20.91], [1.71, 2.56, 20.92], [5.23, 8.26, 21.03], [3.61, 0.91, 20.54], [2.54, 8.46, 20.91], [5.09, 3.02, 20.63], [7.32, 1.99, 20.88], [9.62, 0.39, 20.22], [9.41, 2.98, 19.72], [6.45, 0.09, 19.69], [9.32, 6.5, 19.93], [6.53, 6.47, 19.72]], "largest_force_eV_per_A": 0.021}, "notes_on_the_results": {"warnings": ["The joined cell has rearranged, moving an atom of Si in Cu₁₅Si₄ by 2.0 Å, and another search could end elsewhere."]}, "run_times": ["structure search with the learned potential PET-MAD and D3 (167 atoms): 434 s on 16 vCPUs (AMD EPYC).", "r²SCAN+rVV10 relaxation of a slab in our DFT code, 7 runs (72 to 167 atoms): 76 to 1,692 s each on 16 vCPUs (AMD EPYC, Intel Xeon).", "r²SCAN+rVV10 single point of a slab in our DFT code, 3 runs (167 atoms): 332 to 636 s each on 60 vCPUs (AMD EPYC, Intel Xeon).", "r²SCAN+rVV10 single point of a slab in our DFT code, 4 runs (72 to 95 atoms): 91 to 215 s each on 16 vCPUs (Intel Xeon)."]}